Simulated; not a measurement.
{"material": "Immm V₃B₄(001) on Pm-3m ScPt(110)", "family": "joints between two conductors", "design": {"substrate": "ScPt", "film": "V3B4", "fit": 1}, "method": "One abrupt interface between two stoichiometric slabs in vacuum, at 0 K, with the film strained to the substrate. Indices are on the axes of each space group's standard setting. Each crystal was relaxed beforehand in r²SCAN+rVV10 in VASP. The learned potential PET-MAD ranked its faces and endings, and with D3 chose the arrangement, and but for magnetic metals and some other magnets set the film's thinning and inner displacements and each slab's far face, which DFT holds as they are. r²SCAN+rVV10 in our DFT code (PAW, 480 eV, dipole correction) relaxed up to 6 Å on each side of the interface, and the same atoms of each slab alone, for up to three pairs of endings. The values are those of the pair with the highest work of separation less the cost of its two cuts, which is the potential's less what the bare slabs gain in DFT.", "check_against_measurements": {"summary": "The works were compared with published values for 30 pairs. The 6 pairs of solid elements, whose values rest on estimated surface energies, were 0.27 J/m² off (root mean square), but the 24 of a metal on a carbide, nitride or boride, mostly measured as liquid drops and then raised by 28% (the median by which the solid metals' calculated surface energies exceed their liquids' measured surface tensions), were 1.3 J/m² too high on average, and their differences hardly beat predicting none (1.15 against 1.26 J/m²). The work functions of 41 faces, nearly all of elements, were 0.31 eV off, and 0.11 eV too low on average. Works between other compounds, and the distance, are unchecked. About a fifth of the library was added after this comparison: most of its magnets, ordered alloys and semimetals, every crystal of over 24 atoms, and those with Pr, Nd or a noble gas.", "properties": {"work of separation": {"bar": "missed, with an error in a change of 1.18 J/m², against a bar of 0.45 and 1.44 for predicting no change", "least_change_taken_as_resolved": "1.45 J/m²"}, "contact potential": {"bar": "missed, with an error in a change of 0.41 eV, against a bar of 0.30 and 0.82 for predicting no change", "least_change_taken_as_resolved": "0.45 eV"}}}, "warnings": ["Nothing tests how far the two crystals would react in time, or whether this interface could be grown. Other faces, endings or oxygen contents can give very different values."], "substrate": {"formula": "ScPt", "space_group": "Pm-3m", "lattice_lengths_A": [3.282, 3.282, 3.282], "face": "(110)", "cells_in_the_ending": 1, "outer_planes_before_relaxing": "ScPt, ScPt at 2.3 Å", "on_the_relaxed_bare_face": "each element's outermost atom lies at a depth of 0.0 Å for Sc and 0.3 Å for Pt", "bare_work_function_eV": 3.67}, "film": {"formula": "V3B4", "space_group": "Immm", "lattice_lengths_A": [2.967, 3.022, 13.148], "face": "(001)", "cells_in_the_ending": 1, "outer_planes_before_relaxing": "V, B at 0.7 Å, B at 1.6 Å, V at 2.5 Å", "on_the_relaxed_bare_face": "each element's outermost atom lies at a depth of 0.0 Å for V and 0.5 Å for B", "note": "The lattice lengths are the unstrained crystal's, and the bare levels the strained film's.", "bare_work_function_eV": 4.02}, "fit": "10 cells of V₃B₄(001) on 6 of ScPt(110), with [3-10] along [1-10], in 91.4 Å² and 200 atoms; the film is strained by +3.3% and −1.3% in the plane and −0.3% along its normal", "values": {"work_of_separation_J_per_m2": 3.39, "shortest_distance_across_A": 2.44, "contact_potential_eV": 0.35}, "standard_errors": {}, "definitions": {"work_of_separation_J_per_m2": "The energy to part the interface into two relaxed slabs, with the film still strained.", "shortest_distance_across_A": "The shortest distance between an atom of the substrate and one of the film.", "contact_potential_eV": "The film's work function less the substrate's, on the bare faces that join."}, "search": ["the learned potential PET-MAD, with D3's dispersion, relaxed 32 placings, and has a work of separation of 3.68 J/m² for this one", "ScPt ends, before relaxing and in one cell of its face, in ScPt, ScPt at 2.3 Å", "V₃B₄ ends, before relaxing and in one cell of its face, in V, B at 0.7 Å, B at 1.6 Å, V at 2.5 Å"], "other_endings": [], "bonding": "shortest distance across 2.44 Å (B–Pt, the film's atom first); contacts within 1.17 times their covalent radii and 0.7 Å of both atoms' shortest: B–Pt 3.3 per nm² at 2.44–2.52 Å, V–Pt 18.6 per nm² at 2.51–3.13 Å, V–Sc 20.8 per nm² at 2.63–3.28 Å, B–Sc 6.6 per nm² at 2.67–2.95 Å", "structure": {"cell_A": [[0.0, 9.283, 0.0], [-9.846, 0.0, 0.0], [0.0, 0.0, 35.84]], "symbols": "Sc Pt Sc Pt Sc Pt Sc Pt Sc Pt Sc Pt Sc Pt Sc Pt Sc Pt Sc Pt Sc Pt Sc Pt Sc Pt Sc Pt Sc Pt Sc Pt Sc Pt Sc Pt Sc Pt Sc Pt Sc Pt Sc Pt Sc Pt Sc Pt Sc Pt Sc Pt Sc Pt Sc Pt Sc Pt Sc Pt V B B V B B V V B B V B B V V B B V B B V V B B V B B V V B B V B B V V B B V B B V V B B V B B V V B B V B B V V B B V B B V V B B V B B V V B B V B B V V B B V B B V V B B V B B V V B B V B B V V B B V B B V V B B V B B V V B B V B B V V B B V B B V V B B V B B V V B B V B B V", "substrate_atoms": 60, "positions_from_the_learned_potential_A": [[-6.56, 9.27, 6.58], [-4.92, 2.31, 6.84], [-6.56, 2.31, 8.93], [-4.93, 9.27, 8.89], [-6.56, 0.0, 11.22], [-4.92, 2.32, 11.22], [-6.56, 2.31, 13.43], [-5.01, 9.23, 13.55], [-7.01, 8.89, 15.88], [-5.33, 2.42, 15.72], [-6.56, 4.63, 6.58], [-4.92, 6.95, 6.84], [-6.56, 6.95, 8.93], [-4.93, 4.63, 8.89], [-6.56, 4.64, 11.22], [-4.92, 6.96, 11.22], [-6.56, 6.97, 13.54], [-4.93, 4.64, 13.42], [-6.04, 5.07, 15.89], [-4.57, 7.53, 16.21], [-3.28, 9.27, 6.58], [-1.64, 2.31, 6.84], [-3.28, 2.31, 8.93], [-1.64, 9.27, 8.89], [-3.28, 0.0, 11.22], [-1.64, 2.32, 11.22], [-3.38, 2.34, 13.43], [-1.67, 0.01, 13.41], [-3.5, 0.61, 15.85], [-1.55, 2.3, 15.34], [-3.28, 4.63, 6.58], [-1.64, 6.95, 6.84], [-3.28, 6.95, 8.93], [-1.64, 4.63, 8.89], [-3.28, 4.64, 11.22], [-1.64, 6.96, 11.22], [-3.28, 6.99, 13.8], [-1.64, 4.65, 13.43], [-3.01, 4.39, 15.9], [-1.63, 6.88, 16.22], [-9.84, 9.27, 6.58], [-8.2, 2.31, 6.84], [-0.0, 2.31, 8.93], [-8.21, 9.27, 8.89], [0.0, 0.0, 11.22], [-8.21, 2.32, 11.22], [-9.75, 2.28, 13.36], [-8.19, 9.26, 13.42], [-0.29, 0.06, 15.87], [-8.08, 2.16, 15.6], [-9.84, 4.63, 6.58], [-8.2, 6.95, 6.84], [-0.0, 6.95, 8.93], [-8.21, 4.63, 8.89], [0.0, 4.64, 11.22], [-8.21, 6.96, 11.22], [-0.0, 6.94, 13.71], [-8.1, 4.69, 13.49], [-9.65, 4.22, 15.72], [-8.49, 6.47, 16.1], [-9.51, 3.19, 29.26], [-8.53, 1.34, 28.76], [-8.03, 2.73, 27.79], [-0.16, 1.8, 26.89], [-8.04, 2.73, 26.06], [-8.53, 1.34, 25.13], [-0.65, 0.41, 24.48], [-1.63, 2.26, 22.83], [-0.65, 0.41, 22.19], [-0.16, 1.8, 21.24], [-8.04, 2.73, 20.41], [-0.17, 1.8, 19.5], [-0.63, 0.41, 18.54], [-8.51, 1.36, 17.98], [-2.62, 4.12, 29.26], [-1.63, 2.26, 28.76], [-1.14, 3.66, 27.79], [-3.11, 2.73, 26.89], [-1.14, 3.66, 26.06], [-1.63, 2.26, 25.13], [-3.6, 1.34, 24.48], [-4.59, 3.19, 22.83], [-3.6, 1.34, 22.18], [-3.11, 2.73, 21.24], [-1.14, 3.65, 20.39], [-3.09, 2.72, 19.5], [-3.55, 1.32, 18.57], [-1.62, 2.27, 17.92], [-5.57, 5.05, 29.26], [-4.59, 3.19, 28.76], [-4.1, 4.58, 27.79], [-6.06, 3.66, 26.89], [-4.1, 4.58, 26.06], [-4.59, 3.19, 25.13], [-6.56, 2.26, 24.48], [-7.54, 4.12, 22.83], [-6.56, 2.26, 22.18], [-6.07, 3.66, 21.25], [-4.1, 4.58, 20.39], [-6.09, 3.67, 19.53], [-6.56, 2.27, 18.67], [-4.61, 3.17, 18.0], [-0.65, 0.41, 29.26], [-9.51, 7.83, 28.76], [-9.02, 9.23, 27.79], [-1.14, 8.3, 26.89], [-9.02, 9.23, 26.06], [-9.51, 7.83, 25.13], [-1.64, 6.91, 24.48], [-2.62, 8.76, 22.83], [-1.63, 6.91, 22.19], [-1.14, 8.3, 21.26], [-9.01, 9.23, 20.39], [-1.12, 8.31, 19.55], [-1.63, 6.9, 18.67], [-9.48, 7.82, 18.04], [-3.61, 1.34, 29.26], [-2.62, 8.76, 28.76], [-2.13, 0.87, 27.79], [-4.1, 9.23, 26.89], [-2.13, 0.87, 26.06], [-2.62, 8.76, 25.13], [-4.59, 7.83, 24.48], [-5.57, 0.41, 22.83], [-4.59, 7.83, 22.19], [-4.09, 9.23, 21.26], [-2.12, 0.87, 20.39], [-4.08, 9.23, 19.54], [-4.6, 7.84, 18.64], [-2.6, 8.69, 18.04], [-6.56, 2.27, 29.26], [-5.57, 0.41, 28.76], [-5.08, 1.8, 27.79], [-7.05, 0.87, 26.89], [-5.08, 1.8, 26.06], [-5.57, 0.41, 25.13], [-7.54, 8.76, 24.48], [-8.53, 1.34, 22.83], [-7.54, 8.76, 22.19], [-7.05, 0.87, 21.26], [-5.07, 1.8, 20.41], [-7.03, 0.86, 19.54], [-7.51, 8.78, 18.56], [-5.53, 0.45, 18.01], [-8.53, 5.98, 29.26], [-7.54, 4.12, 28.76], [-7.05, 5.51, 27.79], [-9.02, 4.58, 26.89], [-7.05, 5.51, 26.06], [-7.54, 4.12, 25.13], [-9.51, 3.19, 24.48], [-0.65, 5.05, 22.83], [-9.51, 3.19, 22.18], [-9.02, 4.58, 21.26], [-7.05, 5.52, 20.41], [-9.02, 4.58, 19.54], [-9.55, 3.21, 18.59], [-7.59, 4.07, 17.98], [-1.64, 6.91, 29.26], [-0.65, 5.05, 28.76], [-0.16, 6.44, 27.79], [-2.13, 5.51, 26.89], [-0.16, 6.44, 26.06], [-0.65, 5.05, 25.13], [-2.62, 4.12, 24.48], [-3.6, 5.98, 22.83], [-2.62, 4.12, 22.19], [-2.13, 5.51, 21.26], [-0.15, 6.44, 20.43], [-2.14, 5.5, 19.55], [-2.63, 4.12, 18.54], [-0.67, 5.11, 18.06], [-4.59, 7.84, 29.26], [-3.6, 5.98, 28.76], [-3.11, 7.37, 27.79], [-5.08, 6.44, 26.89], [-3.11, 7.37, 26.06], [-3.6, 5.98, 25.13], [-5.57, 5.05, 24.48], [-6.56, 6.91, 22.83], [-5.57, 5.05, 22.19], [-5.08, 6.44, 21.26], [-3.12, 7.37, 20.42], [-5.1, 6.43, 19.55], [-5.61, 5.04, 18.56], [-3.63, 5.99, 18.04], [-7.54, 8.76, 29.26], [-6.56, 6.91, 28.76], [-6.07, 8.3, 27.79], [-8.03, 7.37, 26.89], [-6.07, 8.3, 26.06], [-6.56, 6.9, 25.13], [-8.53, 5.98, 24.48], [-9.51, 7.83, 22.83], [-8.52, 5.98, 22.19], [-8.03, 7.37, 21.26], [-6.06, 8.3, 20.41], [-8.01, 7.38, 19.55], [-8.5, 5.97, 18.64], [-6.55, 6.92, 18.03]], "relaxed_positions_A": [[-6.56, 9.27, 6.58], [-4.92, 2.31, 6.84], [-6.56, 2.31, 8.93], [-4.93, 9.27, 8.89], [-6.56, 0.0, 11.22], [-4.92, 2.32, 11.22], [-6.57, 2.31, 13.42], [-5.02, 9.23, 13.58], [-7.03, 8.85, 15.93], [-5.26, 2.45, 15.7], [-6.56, 4.63, 6.58], [-4.92, 6.95, 6.84], [-6.56, 6.95, 8.93], [-4.93, 4.63, 8.89], [-6.56, 4.64, 11.22], [-4.92, 6.96, 11.22], [-6.56, 6.95, 13.57], [-4.96, 4.63, 13.44], [-6.05, 5.05, 15.93], [-4.56, 7.5, 16.23], [-3.28, 9.27, 6.58], [-1.64, 2.31, 6.84], [-3.28, 2.31, 8.93], [-1.64, 9.27, 8.89], [-3.28, 0.0, 11.22], [-1.64, 2.32, 11.22], [-3.39, 2.36, 13.42], [-1.66, -0.01, 13.37], [-3.51, 0.58, 15.86], [-1.6, 2.27, 15.32], [-3.28, 4.63, 6.58], [-1.64, 6.95, 6.84], [-3.28, 6.95, 8.93], [-1.64, 4.63, 8.89], [-3.28, 4.64, 11.22], [-1.64, 6.96, 11.22], [-3.26, 6.99, 13.83], [-1.62, 4.62, 13.4], [-2.98, 4.41, 15.93], [-1.63, 6.9, 16.26], [-9.84, 9.27, 6.58], [-8.2, 2.31, 6.84], [-0.0, 2.31, 8.93], [-8.21, 9.27, 8.89], [0.0, 0.0, 11.22], [-8.21, 2.32, 11.22], [-9.76, 2.25, 13.38], [-8.17, 9.25, 13.43], [-0.32, 0.07, 15.91], [-8.04, 2.1, 15.63], [-9.84, 4.63, 6.58], [-8.2, 6.95, 6.84], [-0.0, 6.95, 8.93], [-8.21, 4.63, 8.89], [0.0, 4.64, 11.22], [-8.21, 6.96, 11.22], [-0.02, 6.92, 13.78], [-8.14, 4.66, 13.52], [-9.64, 4.12, 15.79], [-8.52, 6.41, 16.19], [-9.51, 3.2, 29.29], [-8.52, 1.34, 28.8], [-8.03, 2.74, 27.83], [-0.15, 1.81, 26.93], [-8.03, 2.74, 26.1], [-8.52, 1.34, 25.17], [-0.65, 0.42, 24.52], [-1.63, 2.27, 22.87], [-0.64, 0.42, 22.21], [-0.16, 1.81, 21.26], [-8.04, 2.73, 20.43], [-0.16, 1.81, 19.51], [-0.63, 0.42, 18.56], [-8.49, 1.37, 18.0], [-2.62, 4.13, 29.29], [-1.63, 2.27, 28.8], [-1.14, 3.67, 27.83], [-3.11, 2.74, 26.93], [-1.14, 3.66, 26.1], [-1.63, 2.27, 25.17], [-3.6, 1.34, 24.52], [-4.58, 3.2, 22.87], [-3.6, 1.35, 22.21], [-3.1, 2.74, 21.27], [-1.14, 3.66, 20.42], [-3.09, 2.73, 19.52], [-3.55, 1.33, 18.59], [-1.62, 2.28, 17.93], [-5.57, 5.06, 29.29], [-4.58, 3.2, 28.8], [-4.09, 4.59, 27.83], [-6.06, 3.66, 26.93], [-4.09, 4.59, 26.1], [-4.58, 3.2, 25.17], [-6.55, 2.27, 24.52], [-7.54, 4.13, 22.87], [-6.55, 2.27, 22.21], [-6.06, 3.67, 21.28], [-4.11, 4.59, 20.42], [-6.09, 3.68, 19.54], [-6.56, 2.27, 18.69], [-4.61, 3.18, 18.01], [-0.65, 0.42, 29.29], [-9.51, 7.84, 28.8], [-9.02, 9.24, 27.83], [-1.14, 8.31, 26.93], [-9.02, 9.23, 26.1], [-9.51, 7.84, 25.17], [-1.63, 6.91, 24.52], [-2.61, 8.77, 22.87], [-1.63, 6.91, 22.22], [-1.14, 8.31, 21.29], [-9.0, 9.24, 20.42], [-1.12, 8.32, 19.56], [-1.63, 6.91, 18.7], [-9.46, 7.83, 18.06], [-3.6, 1.35, 29.29], [-2.62, 8.77, 28.8], [-2.12, 0.88, 27.83], [-4.09, 9.23, 26.93], [-2.12, 0.88, 26.1], [-2.62, 8.77, 25.17], [-4.59, 7.84, 24.52], [-5.57, 0.42, 22.87], [-4.58, 7.84, 22.22], [-4.09, 9.24, 21.28], [-2.12, 0.88, 20.42], [-4.08, 9.24, 19.55], [-4.6, 7.85, 18.67], [-2.59, 8.7, 18.05], [-6.55, 2.27, 29.29], [-5.57, 0.42, 28.8], [-5.08, 1.81, 27.83], [-7.04, 0.88, 26.93], [-5.08, 1.81, 26.1], [-5.57, 0.42, 25.17], [-7.54, 8.77, 24.52], [-8.52, 1.34, 22.87], [-7.53, 8.77, 22.22], [-7.05, 0.88, 21.28], [-5.06, 1.81, 20.43], [-7.02, 0.87, 19.54], [-7.51, 8.79, 18.58], [-5.51, 0.44, 18.02], [-8.52, 5.99, 29.29], [-7.54, 4.13, 28.8], [-7.05, 5.52, 27.83], [-9.01, 4.59, 26.93], [-7.05, 5.52, 26.1], [-7.54, 4.13, 25.17], [-9.51, 3.2, 24.52], [-0.64, 5.06, 22.87], [-9.51, 3.2, 22.21], [-9.01, 4.59, 21.29], [-7.05, 5.52, 20.44], [-9.02, 4.59, 19.55], [-9.56, 3.22, 18.6], [-7.6, 4.1, 18.0], [-1.63, 6.92, 29.29], [-0.65, 5.06, 28.8], [-0.15, 6.45, 27.83], [-2.12, 5.52, 26.93], [-0.15, 6.45, 26.1], [-0.65, 5.06, 25.17], [-2.62, 4.13, 24.52], [-3.6, 5.99, 22.87], [-2.62, 4.12, 22.21], [-2.12, 5.52, 21.29], [-0.15, 6.46, 20.45], [-2.14, 5.5, 19.56], [-2.63, 4.12, 18.56], [-0.67, 5.12, 18.06], [-4.59, 7.84, 29.29], [-3.6, 5.99, 28.8], [-3.11, 7.38, 27.83], [-5.08, 6.45, 26.93], [-3.11, 7.38, 26.1], [-3.6, 5.99, 25.17], [-5.57, 5.06, 24.52], [-6.55, 6.91, 22.87], [-5.57, 5.06, 22.22], [-5.08, 6.45, 21.29], [-3.11, 7.37, 20.45], [-5.1, 6.44, 19.56], [-5.6, 5.05, 18.58], [-3.64, 6.0, 18.05], [-7.54, 8.77, 29.29], [-6.55, 6.91, 28.8], [-6.06, 8.31, 27.83], [-8.03, 7.38, 26.93], [-6.06, 8.31, 26.1], [-6.55, 6.91, 25.17], [-8.52, 5.99, 24.52], [-9.51, 7.84, 22.87], [-8.52, 5.99, 22.22], [-8.03, 7.38, 21.29], [-6.06, 8.3, 20.45], [-8.01, 7.39, 19.56], [-8.5, 5.98, 18.67], [-6.55, 6.92, 18.04]], "largest_force_eV_per_A": 0.037}, "run_times": ["structure search with the learned potential PET-MAD and D3 (200 atoms): 248 s on 16 vCPUs (AMD EPYC).", "r²SCAN+rVV10 relaxation of a slab in our DFT code, 3 runs (60 to 200 atoms): 37 to 400 s each on 16 vCPUs (AMD EPYC).", "r²SCAN+rVV10 single point of a slab in our DFT code, 3 runs (60 to 200 atoms): 29 to 617 s each on 16 vCPUs (AMD EPYC)."]}